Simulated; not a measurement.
{"formula": "FrNO2", "space_group": "P3_121", "property": "band gap", "method": {"name": "HSE06, without phonons or spin–orbit coupling, but for the values that name the coupling", "program": "dft", "known_error": "In our tests on crystals other than halides to which it gave 4 to 6 eV, HSE06 missed 14 measured band gaps by 0.4 eV on average, nearly always too narrow, and 28 edges of absorption by as much, either way."}, "notes": ["The nitrite ion also absorbs light near 3.5 eV, by an excitation within the ion, which a band gap leaves out (in water at 354 nm: Holliman et al., 2017, Sci. Rep. 7, 11105).", "HSE06's band edges were sought on its k-mesh, at points where the ground state's bands lie at or near their edges, and where its own levels pointed to a narrower gap. So a place that symmetry doesn't fix is usually taken from those bands, and is only rough.", "The change that spin–orbit coupling makes to the gap is from HSE06 made self-consistent with it.", "Coordinates of k are in the reciprocal axes of the conventional cell.", "The remaining notes are on the crystal's structure and ground state.", "Nearly all the compounds of Fr from which the hull is built are copies of like elements' compounds, so a missing competing phase is likelier than usual."], "structure": {"cell": {"a": 6.068, "c": 8.049}, "sites": [["Fr", "3a", 0.3049, 0, "1/3"], ["N", "3b", 0.319, 0, "5/6"], ["O", "6c", 0.1069, 0.4836, 0.0549]], "relaxed_in": "r²SCAN", "starting_structure": "a guess, made by putting other elements into another crystal's structure, with its cell estimated from like compounds, by learned potentials and a fit to DFT's volumes"}, "values": {"band_gap_eV": 4.25, "gap_type": "indirect", "valence_top_at": "A", "conduction_bottom_at": "L", "least_direct_gap_eV": 4.43, "least_direct_gap_at": "near k = (0.34, 0.02, 0.37)", "band_gap_with_spin_orbit_eV": 4.24, "least_direct_gap_with_spin_orbit_eV": 4.39}, "ground_state": {"method": "r²SCAN", "program": "dft", "energy_above_hull_meV_per_atom": 0, "band_gap_eV": 2.77, "band_gap_with_spin_orbit_eV": 2.76, "magnetic_order": "none"}, "run_times": {"this_property": ["HSE06 single point with band energies, 2 runs (12 atoms): 16 s (18 k-points, bands at 2 k-points) and 19 s (36 k-points, bands at 4 k-points) on 16 vCPUs.", "HSE06+SOC single point with band energies (12 atoms, 18 k-points, bands at 2 k-points): 7.6 min on 32 vCPUs (Intel Xeon).", "Together these used 4.2 vCPU-hours."]}}